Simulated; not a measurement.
{"material": "amorphous Si₇₀Ge₃₀ oxide", "family": "silicate glasses and oxynitrides", "design": {"base": "Si", "second": "Ge", "second_percent": 30, "third": null, "third_percent": 0, "fourth": null, "fourth_percent": 0, "nitrogen": 0}, "nominal_atomic_percent": {"Ge": 10.0, "O": 66.67, "Si": 23.33}, "method": "One cell of this glass, which learned potentials quenched from the melt and DFT then relaxed. One cell's values scatter about the glass's. Springs kept the hot anions from pairing. So fast a quench leaves more disorder than a real glass has, and the composition may really crystallise or unmix. VASP then calculated the cells in r²SCAN+rVV10 at one k-point, without spin. A learned potential proposes how the ions follow a strain or a field, and directions in which it slides are pinned. That can leave one cell's modulus a fifth too high. The moduli are Voigt's averages, an upper bound. Neighbours are counted within 1.32 times the cation's usual distance to its three nearest anions, and their means are over the cations. The mean bond length averages each kind of bond's median. The formation energy is from the elements' crystals and molecules, with no correction. The electrons' responses are plain r²SCAN's. The spectrum is of independent electrons on a finer mesh, with the empty bands raised by HSE06's shift. Tauc's line is fitted where α is 30,000 to 100,000 per cm, and no gap is given where it ends well below the cells' lowest transitions. The index is at 633 nm, from ε∞ in a finite field, with that spectrum's dispersion.", "check_against_measurements": {"summary": "Against measurements on dense films and bulk glasses of oxides and oxynitrides, this method's mean error, and its root-mean-square error in a change, were: density 1% low and 5% (45 cases); Young's modulus 18% low and 21% (29 cases); index 1% high and 3% (34 cases); dielectric constant κ 3% low and 37% (76 cases); Tauc gap 13% low and 23% (31 cases, and 1 with no value). Over amorphous materials of all sorts, they were 1% high and 2% for 50 bond lengths, and 1% high and 13% for 53 coordination numbers. No formation energy or thermal conductivity was compared.", "properties": {"density": {"bar": "met", "least_change_taken_as_resolved": "12%"}, "Young's modulus": {"bar": "missed, with an error in a change of 21% (23% among films), against a bar of 11% and 64% for predicting no change", "least_change_taken_as_resolved": "26%"}, "refractive index": {"bar": "missed, with an error in a change of 4.1% among films, against a bar of 3.5% and 19% for predicting no change", "least_change_taken_as_resolved": "7%"}, "dielectric constant κ": {"bar": "missed, with an error in a change of 37% (45% among films), against a bar of 15% and 90% for predicting no change", "least_change_taken_as_resolved": "57%"}, "Tauc gap": {"bar": "missed, with an error in a change of 23%, against a bar of 9% and 39% for predicting no change", "least_change_taken_as_resolved": "26%"}, "mean bond length": {"bar": "missed, with an error in a change of 2.7% among films, against a bar of 2% and 22% for predicting no change", "least_change_taken_as_resolved": "4%"}, "mean coordination number": {"bar": "missed, with an error in a change of 13% (15% among films), against a bar of 10% and 69% for predicting no change", "least_change_taken_as_resolved": "17%"}}}, "atoms_in_the_cell": {"Ge": 10, "O": 66, "Si": 23}, "density_g_per_cm3": 2.722, "youngs_modulus_gpa": 54.782, "mean_coordination": 4.0, "mean_bond_length_angstrom": 1.66, "formation_energy_ev_per_atom": -2.555, "static_dielectric_constant": 4.286, "refractive_index": 1.519, "tauc_gap_ev": 5.917, "bulk_modulus_gpa": 34.838, "shear_modulus_gpa": 22.127, "electronic_dielectric_constant": 2.277, "hse06_gap_between_levels_at_gamma_ev": 5.662, "failures": [], "structure_from_the_learned_potential": {"cubic_cell_side_angstrom": 11.449, "positions_angstrom": {"Ge": [[6.778, 9.707, 2.546], [9.066, 6.175, 2.66], [6.787, 4.037, 3.53], [3.204, 9.984, 0.698], [3.385, 0.504, 5.811], [2.707, 2.553, 9.843], [0.27, 9.459, 1.279], [5.01, 4.493, 8.701], [7.208, 6.97, 8.923], [4.975, 2.978, 5.862]], "O": [[2.226, 0.581, 4.444], [0.922, 7.049, 4.66], [6.819, 11.43, 2.209], [3.293, 7.531, 3.623], [6.756, 9.097, 0.891], [3.595, 4.078, 9.675], [10.38, 6.681, 9.816], [9.258, 1.116, 2.662], [9.974, 2.275, 9.464], [9.571, 2.866, 0.644], [2.501, 5.023, 4.327], [10.814, 4.412, 10.568], [3.737, 2.853, 4.667], [9.999, 7.26, 3.603], [0.781, 8.387, 9.381], [10.688, 4.584, 8.085], [11.307, 9.847, 7.361], [3.529, 5.227, 0.863], [5.643, 6.135, 8.837], [8.15, 4.6, 10.946], [8.251, 4.992, 3.646], [1.112, 2.894, 9.154], [7.13, 8.552, 8.198], [4.67, 8.574, 7.448], [0.773, 8.603, 2.69], [4.942, 1.24, 6.217], [5.496, 4.847, 2.668], [5.524, 10.744, 8.657], [10.711, 10.637, 2.012], [8.517, 6.142, 8.093], [9.77, 0.48, 0.045], [9.069, 10.53, 6.142], [11.004, 9.358, 4.851], [6.39, 3.537, 9.159], [7.544, 0.641, 4.643], [3.482, 10.235, 5.983], [6.418, 3.682, 5.199], [1.359, 6.48, 11.105], [2.075, 1.269, 6.787], [3.732, 1.285, 9.18], [1.015, 2.852, 4.88], [2.347, 2.899, 2.586], [7.936, 7.161, 1.836], [4.159, 10.779, 10.951], [1.987, 8.305, 7.098], [6.516, 10.175, 6.242], [5.751, 6.506, 0.613], [1.187, 4.072, 0.691], [10.977, 7.171, 7.37], [3.425, 10.25, 2.456], [5.445, 8.807, 3.242], [5.756, 3.864, 0.243], [3.686, 8.296, 1.069], [10.916, 8.309, 0.261], [1.502, 6.123, 2.245], [9.995, 5.397, 1.404], [7.058, 2.514, 2.746], [11.204, 0.484, 5.622], [2.46, 1.96, 0.041], [7.869, 9.596, 3.939], [1.522, 10.189, 0.298], [2.979, 10.251, 8.597], [0.288, 1.607, 1.565], [4.475, 4.078, 7.104], [7.604, 1.991, 10.741], [7.664, 7.38, 10.556]], "Si": [[0.165, 7.435, 10.536], [6.959, 3.49, 10.67], [2.348, 3.434, 4.103], [11.343, 8.082, 3.957], [3.235, 9.304, 7.286], [5.116, 5.108, 1.099], [9.634, 4.417, 0.192], [1.537, 2.59, 1.233], [5.983, 9.533, 7.634], [4.101, 11.152, 9.366], [0.512, 8.418, 7.784], [10.664, 10.433, 5.993], [7.729, 10.582, 5.252], [7.01, 7.516, 0.566], [9.217, 1.842, 10.849], [11.065, 3.505, 9.264], [10.134, 6.123, 8.309], [2.086, 6.449, 3.714], [3.938, 8.672, 2.678], [10.379, 0.702, 1.571], [7.69, 1.064, 3.072], [1.925, 5.506, 0.828], [1.122, 1.317, 5.434]]}}, "structure_relaxed_by_dft": {"cubic_cell_side_angstrom": 11.4, "positions_angstrom": {"Ge": [[6.76, 9.675, 2.512], [9.046, 6.16, 2.646], [6.758, 4.042, 3.531], [3.192, 9.957, 0.7], [3.382, 0.484, 5.754], [2.693, 2.542, 9.791], [0.265, 9.416, 1.293], [4.973, 4.484, 8.673], [7.172, 6.94, 8.873], [4.974, 2.943, 5.852]], "O": [[2.204, 0.561, 4.396], [0.925, 7.012, 4.673], [6.781, 11.399, 2.175], [3.29, 7.502, 3.624], [6.724, 9.069, 0.859], [3.559, 4.083, 9.656], [10.316, 6.647, 9.766], [9.211, 1.133, 2.66], [9.924, 2.246, 9.404], [9.552, 2.836, 0.63], [2.539, 4.997, 4.325], [10.77, 4.386, 10.496], [3.75, 2.805, 4.637], [9.968, 7.252, 3.59], [0.771, 8.355, 9.359], [10.642, 4.56, 8.017], [11.259, 9.835, 7.362], [3.498, 5.209, 0.876], [5.596, 6.128, 8.807], [8.105, 4.576, 10.923], [8.237, 4.974, 3.63], [1.108, 2.867, 9.082], [7.125, 8.524, 8.149], [4.654, 8.524, 7.419], [0.806, 8.578, 2.705], [4.945, 1.198, 6.189], [5.463, 4.858, 2.678], [5.515, 10.703, 8.606], [10.637, 10.574, 2.036], [8.462, 6.092, 8.034], [9.728, 0.452, 0.049], [9.014, 10.496, 6.13], [10.972, 9.33, 4.861], [6.36, 3.527, 9.121], [7.485, 0.655, 4.619], [3.455, 10.164, 5.927], [6.41, 3.684, 5.205], [1.339, 6.452, 11.071], [2.082, 1.247, 6.75], [3.744, 1.301, 9.124], [1.024, 2.848, 4.859], [2.36, 2.885, 2.568], [7.909, 7.146, 1.829], [4.151, 10.747, 10.901], [1.969, 8.26, 7.071], [6.467, 10.114, 6.178], [5.724, 6.478, 0.596], [1.163, 4.04, 0.688], [10.912, 7.16, 7.33], [3.427, 10.228, 2.457], [5.441, 8.765, 3.218], [5.71, 3.835, 0.258], [3.655, 8.261, 1.065], [10.845, 8.26, 0.287], [1.473, 6.082, 2.264], [9.975, 5.382, 1.387], [7.005, 2.528, 2.721], [11.141, 0.502, 5.604], [2.444, 1.932, 0.03], [7.865, 9.569, 3.898], [1.506, 10.158, 0.306], [2.97, 10.218, 8.549], [0.294, 1.576, 1.579], [4.432, 4.039, 7.082], [7.558, 1.964, 10.708], [7.649, 7.342, 10.499]], "Si": [[0.143, 7.399, 10.502], [6.916, 3.463, 10.639], [2.365, 3.414, 4.086], [11.315, 8.059, 3.967], [3.22, 9.255, 7.248], [5.083, 5.091, 1.103], [9.603, 4.391, 0.186], [1.532, 2.563, 1.23], [5.967, 9.491, 7.585], [4.097, 11.117, 9.315], [0.501, 8.395, 7.764], [10.609, 10.408, 5.991], [7.69, 10.544, 5.216], [6.983, 7.487, 0.552], [9.172, 1.807, 10.79], [11.011, 3.476, 9.192], [10.078, 6.091, 8.253], [2.09, 6.417, 3.721], [3.926, 8.642, 2.674], [10.325, 0.689, 1.577], [7.639, 1.08, 3.05], [1.897, 5.476, 0.84], [1.119, 1.311, 5.403]]}}, "run_times": ["melt and quench on the learned potential PET-MAD-S 1.6, 6 runs (99 to 102 atoms): 3,506 to 9,438 s each on 4 vCPUs (AMD EPYC, Intel Xeon).", "r²SCAN+rVV10 relaxation in VASP, 6 runs (99 to 102 atoms): 365 to 1,252 s each on 16 vCPUs (AMD EPYC, Intel Xeon).", "r²SCAN response to a field in VASP, 4 runs (99 to 102 atoms): 1,110 to 1,811 s each on 16 vCPUs (AMD EPYC, Intel Xeon).", "r²SCAN response to a field in VASP (again, by damped steps, as the Born charges had missed their sum rule), 3 runs (99 to 102 atoms): 1,234 to 3,696 s each on 16 vCPUs (AMD EPYC).", "r²SCAN+rVV10 force constants in VASP, 4 runs (99 to 102 atoms): 768 to 1,314 s each on 16 vCPUs (AMD EPYC, Intel Xeon).", "r²SCAN+rVV10 elastic constants in VASP, 6 runs (99 to 102 atoms): 1,489 to 3,454 s each on 16 vCPUs (AMD EPYC, Intel Xeon).", "HSE06 levels in VASP, 4 runs (99 to 102 atoms): 189 to 420 s each on 16 vCPUs (AMD EPYC, Intel Xeon).", "r²SCAN optical spectrum in VASP, 4 runs (99 to 102 atoms): 503 to 1,404 s each on 16 vCPUs (AMD EPYC, Intel Xeon)."]}